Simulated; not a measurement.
{"material": "Cu₂As on 6H-SiC(000-1)", "family": "contacts to silicon carbide", "design": {"semiconductor": "6H-SiC", "face": "(000-1)", "contact": "Cu2As"}, "name": "Cu₂As on 6H-SiC(000-1)", "semiconductor": "6H-SiC", "semiconductor_face": "(000-1)", "contact": "Cu2As", "contact_structure": "relaxed from COD 1527863", "contact_space_group": "P4/nmm", "spin": "none, so any magnetic order is left out", "terminating_element": null, "segregated_element": null, "method": "Periodic cells of alternating semiconductor and contact, each with two interfaces and its own orientation of the contact, which takes the strain. The learned potential PET-MAD chose each cell's endings and arrangement. Our DFT code then relaxed all but the semiconductor's middle in r²SCAN (PAW, 480 eV). A barrier joins r²SCAN's Fermi level to the bulk's HSE06 band edges through the electrostatic potential in that middle, with spin–orbit coupling in the valence edge. It is the named face's, and the interface energy is the mean of that face's and the opposite one's. The interface energy is against the bulk semiconductor and the strained contact, whose strain energy is the learned potential's, at the chemical potentials given, and against the pure element for any added atoms. A relaxation has settled once its forces are under 0.12 eV/Å and the next step promises under 0.03 eV, or once they are under 0.35 eV/Å and two steps have gained under 0.03 eV.", "check_against_measurements": {"summary": "This method failed its comparison with measurements on such contacts. Against 8 published barriers of cleanly laid or reacted contacts on bare 6H-SiC, it was 0.39 eV off (root mean square), and 0.18 eV too high on average. Seven more, on oxygen-covered 3C-SiC, were 0.71 eV too low. Over all 15, the difference between two contacts was 0.51 eV off, which is worse than the 0.41 eV of predicting none, and had the right sign in only 12 of 23 pairs that differ by 0.2 eV or more. Most compounds, and interface energies, are unchecked. The calculated gaps are 0.11 to 0.14 eV under the measured ones in Hara's thesis (Kyoto University). So these values are this method's, and aren't known to be a real contact's.", "properties": {}}, "notes": ["on this polar face the barrier is rough, as the potential's slope in the semiconductor's middle is followed in a straight line to the face", "arsenic's chemical potential is against its layers as r²SCAN relaxed them, which lie much further apart than in grey arsenic", "every interface is clean and at 0 K; the search lets the outer 3 to 4 Å of each crystal mix, which for a reactive metal can take up most or all of the contact, as that may be only 11 Å thick", "the search is short and can miss the lowest arrangement, and the barriers have no image lowering or band bending", "the k-mesh is shifted to leave out the zone's centre, so states at a band's very edge aren't sampled; a negative barrier means that the Fermi level lies in the band, and its size is rough", "VASP supplied the band edges' small steps from the k-mesh to the true extrema, and the spin–orbit shift", "the search could add or remove outer atoms, so the element that meets the contact needn't be the one that usually ends this face"], "electron_barrier_eV": 1.42, "hole_barrier_eV": 1.49, "hse06_band_gap_eV": 2.91, "interface_energy_J_per_m2": 1.52, "values_are": "means over the cells", "cells_without_a_result": 0, "barrier_standard_error_eV": 0.37, "barrier_standard_error_is": "from these cells' scatter", "chemical_potentials_against_the_elements_eV": {"Si": -0.36, "C": -0.36, "Cu": 0.01, "As": 0.01}, "cells": [{"contact_face": "(001)", "contact_strains_percent": [-0.3, -4.1], "area_angstrom2": 41.0, "formula": "C45As15Cu30Si50", "electron_barrier_eV": 1.05, "hole_barrier_eV": 1.86, "interface_energy_J_per_m2": 1.46, "rough_electron_barrier_at_the_opposite_face_eV": 0.97, "k_mesh": [6, 4, 1], "largest_force_eV_per_angstrom": 0.052, "relaxation_settled": true, "thickest_mixed_layer_angstrom": 0.0, "contact_atoms": 45, "contact_atoms_over_3.6_angstrom_from_the_semiconductors": 30, "structure_from_the_learned_potential": {"lattice_angstrom": [[4.615, 2.664, 0.0], [-6.153, 5.329, 0.0], [0.269, -3.424, 40.087]], "species": ["Cu", "Cu", "Cu", "Cu", "Cu", "Cu", "As", "As", "As", "Cu", "Cu", "Si", "Si", "Si", "Si", "Si", "C", "C", "C", "C", "C", "Si", "Si", "Si", "Si", "Si", "C", "C", "C", "C", "C", "Si", "Si", "Si", "Si", "Si", "C", "C", "C", "C", "C", "Si", "Si", "Si", "Si", "Si", "C", "C", "C", "C", "C", "Si", "Si", "Si", "Si", "Si", "C", "C", "C", "C", "C", "Si", "Si", "Si", "Si", "Si", "C", "C", "C", "C", "C", "Si", "Si", "Si", "Si", "Si", "C", "C", "C", "C", "C", "Si", "Si", "Si", "Si", "Si", "C", "C", "C", "C", "C", "Si", "Si", "Si", "Si", "Si", "C", "C", "C", "C", "C", "Si", "Si", "Si", "Si", "Si", "Cu", "Cu", "Cu", "Cu", "As", "Cu", "As", "As", "Cu", "Cu", "Cu", "Cu", "Cu", "As", "As", "As", "Cu", "Cu", "Cu", "Cu", "Cu", "Cu", "As", "As", "As", "Cu", "Cu", "Cu", "Cu", "Cu", "Cu", "As", "As", "As"], "cartesian_positions_angstrom": [[-3.919, 5.747, -14.56], [-1.605, 7.07, -14.561], [-2.602, 3.55, -14.416], [-1.313, 1.316, -14.417], [-0.322, 4.859, -14.391], [0.965, 2.637, -14.39], [1.528, 4.445, -12.81], [0.372, 0.953, -12.717], [-2.071, 5.183, -12.71], [-4.518, 4.118, -12.678], [2.844, 2.035, -12.676], [1.554, 4.453, -10.404], [0.026, 1.721, -10.396], [-1.577, 4.493, -10.393], [-4.619, 4.425, -10.39], [3.061, 1.782, -10.39], [-0.012, 3.548, -9.882], [-3.065, 3.547, -9.768], [3.077, 3.57, -9.77], [-4.607, 6.202, -9.73], [-1.55, 6.234, -9.729], [-0.003, 3.553, -7.9], [-3.073, 3.555, -7.864], [3.079, 3.557, -7.865], [-4.612, 6.213, -7.85], [-1.542, 6.224, -7.849], [0.002, 5.323, -7.266], [1.533, 2.672, -7.267], [-1.531, 2.67, -7.263], [4.611, 2.67, -7.239], [-3.075, 5.325, -7.238], [-3.076, 5.328, -5.342], [-1.534, 2.667, -5.352], [0.003, 5.326, -5.353], [-0.001, 0.002, -5.343], [1.536, 2.669, -5.354], [1.538, 0.892, -4.724], [-3.076, 3.55, -4.725], [-1.535, 6.216, -4.724], [3.074, 3.555, -4.725], [0.001, 3.553, -4.724], [1.538, 0.888, -2.831], [-3.077, 3.553, -2.831], [-1.538, 6.217, -2.831], [3.077, 3.553, -2.831], [0.0, 3.553, -2.831], [0.0, 1.776, -2.204], [-4.615, 4.441, -2.204], [-3.077, 7.105, -2.204], [1.538, 4.441, -2.204], [-1.538, 4.441, -2.204], [0.0, 1.776, -0.317], [-4.615, 4.441, -0.317], [-3.077, 7.105, -0.317], [1.538, 4.441, -0.317], [-1.538, 4.441, -0.317], [-3.077, 5.329, 0.307], [-1.538, 2.664, 0.307], [0.0, 5.329, 0.307], [0.0, 0.0, 0.307], [1.538, 2.664, 0.307], [-3.077, 5.329, 2.2], [-1.538, 2.664, 2.2], [0.0, 5.329, 2.2], [0.0, 0.0, 2.2], [1.538, 2.664, 2.2], [0.0, 1.776, 2.831], [-4.615, 4.441, 2.831], [-3.077, 7.105, 2.831], [1.538, 4.441, 2.831], [-1.538, 4.441, 2.831], [-0.001, 1.777, 4.717], [-4.613, 4.438, 4.717], [-3.073, 7.105, 4.718], [1.536, 4.437, 4.72], [-1.542, 4.437, 4.72], [1.539, 0.887, 5.336], [-3.079, 3.544, 5.356], [-1.533, 6.212, 5.348], [3.077, 3.555, 5.348], [-0.006, 3.553, 5.356], [1.536, 0.885, 7.212], [3.078, 3.559, 7.233], [-1.53, 6.211, 7.234], [-3.075, 3.54, 7.246], [-0.008, 3.555, 7.246], [-3.078, 5.324, 7.831], [1.537, 2.662, 7.832], [-0.001, -0.003, 7.847], [0.004, 5.324, 7.908], [-1.538, 2.664, 7.909], [-3.081, 5.327, 9.701], [1.539, 2.654, 9.702], [4.609, 2.657, 9.732], [0.006, 5.324, 9.828], [-1.535, 2.666, 9.828], [-4.623, 6.207, 10.321], [-1.564, 6.218, 10.372], [3.068, 3.524, 10.373], [-3.079, 3.591, 10.44], [0.036, 3.524, 10.44], [-4.421, 6.323, 12.187], [-1.906, 6.215, 12.234], [2.893, 3.227, 12.238], [0.442, 3.333, 12.309], [-3.032, 4.04, 12.309], [-4.979, 4.528, 13.652], [-0.101, 1.404, 13.655], [0.988, 5.045, 13.844], [-1.281, 3.645, 13.853], [-4.392, 6.334, 15.336], [-2.273, 7.561, 15.325], [-0.948, 5.49, 15.452], [-1.861, 1.75, 15.454], [0.564, 3.159, 15.494], [-3.134, 4.217, 15.494], [-1.785, 1.922, 17.843], [-4.471, 6.284, 17.785], [-0.753, 5.46, 17.841], [-2.105, 7.649, 17.911], [-3.102, 4.101, 17.941], [0.478, 3.229, 17.942], [-0.041, 1.43, 19.67], [-2.617, 5.885, 19.632], [0.997, 4.992, 19.662], [2.266, 2.761, 19.633], [-4.92, 4.554, 19.67], [-1.315, 3.672, 19.663], [-1.833, 1.883, 21.351], [-4.397, 6.326, 21.377], [-0.81, 5.438, 21.35], [-2.109, 7.646, 21.496], [-3.106, 4.11, 21.474], [0.484, 3.222, 21.475], [-1.813, 1.842, 23.767], [-4.395, 6.326, 23.84], [-0.834, 5.479, 23.767], [-2.075, 7.666, 23.97], [-3.131, 4.112, 23.93], [0.472, 3.199, 23.931]]}, "structure_relaxed_in_r2scan": {"lattice_angstrom": [[4.615, 2.664, 0.0], [-6.153, 5.329, 0.0], [0.264, -3.412, 40.183]], "species": ["Cu", "Cu", "Cu", "Cu", "Cu", "Cu", "As", "As", "As", "Cu", "Cu", "Si", "Si", "Si", "Si", "Si", "C", "C", "C", "C", "C", "Si", "Si", "Si", "Si", "Si", "C", "C", "C", "C", "C", "Si", "Si", "Si", "Si", "Si", "C", "C", "C", "C", "C", "Si", "Si", "Si", "Si", "Si", "C", "C", "C", "C", "C", "Si", "Si", "Si", "Si", "Si", "C", "C", "C", "C", "C", "Si", "Si", "Si", "Si", "Si", "C", "C", "C", "C", "C", "Si", "Si", "Si", "Si", "Si", "C", "C", "C", "C", "C", "Si", "Si", "Si", "Si", "Si", "C", "C", "C", "C", "C", "Si", "Si", "Si", "Si", "Si", "C", "C", "C", "C", "C", "Si", "Si", "Si", "Si", "Si", "Cu", "Cu", "Cu", "Cu", "As", "Cu", "As", "As", "Cu", "Cu", "Cu", "Cu", "Cu", "As", "As", "As", "Cu", "Cu", "Cu", "Cu", "Cu", "Cu", "As", "As", "As", "Cu", "Cu", "Cu", "Cu", "Cu", "Cu", "As", "As", "As"], "cartesian_positions_angstrom": [[-3.924, 5.745, -14.628], [-1.601, 7.05, -14.616], [-2.613, 3.548, -14.416], [-1.313, 1.282, -14.431], [-0.316, 4.854, -14.416], [0.963, 2.63, -14.392], [1.533, 4.44, -12.809], [0.362, 0.985, -12.707], [-2.032, 5.148, -12.709], [-4.519, 4.164, -12.706], [2.868, 1.984, -12.704], [1.563, 4.456, -10.394], [0.022, 1.726, -10.38], [-1.574, 4.488, -10.38], [-4.623, 4.418, -10.405], [3.052, 1.784, -10.404], [-0.004, 3.552, -9.859], [-3.068, 3.549, -9.754], [3.077, 3.565, -9.754], [-4.611, 6.197, -9.725], [-1.556, 6.233, -9.725], [-0.003, 3.552, -7.895], [-3.073, 3.554, -7.864], [3.079, 3.558, -7.864], [-4.613, 6.21, -7.858], [-1.545, 6.226, -7.858], [0.0, 5.325, -7.257], [1.535, 2.669, -7.257], [-1.532, 2.67, -7.247], [4.611, 2.669, -7.232], [-3.076, 5.326, -7.232], [-3.078, 5.328, -5.346], [-1.535, 2.668, -5.351], [0.001, 5.326, -5.355], [-0.002, 0.001, -5.345], [1.535, 2.668, -5.355], [1.537, 0.891, -4.719], [-3.077, 3.551, -4.72], [-1.537, 6.216, -4.719], [3.074, 3.555, -4.72], [0.0, 3.554, -4.72], [1.538, 0.888, -2.831], [-3.077, 3.553, -2.831], [-1.538, 6.217, -2.831], [3.077, 3.553, -2.831], [0.0, 3.553, -2.831], [0.0, 1.776, -2.204], [-4.615, 4.441, -2.204], [-3.077, 7.105, -2.204], [1.538, 4.441, -2.204], [-1.538, 4.441, -2.204], [0.0, 1.776, -0.317], [-4.615, 4.441, -0.317], [-3.077, 7.105, -0.317], [1.538, 4.441, -0.317], [-1.538, 4.441, -0.317], [-3.077, 5.329, 0.307], [-1.538, 2.664, 0.307], [0.0, 5.329, 0.307], [0.0, 0.0, 0.307], [1.538, 2.664, 0.307], [-3.077, 5.329, 2.2], [-1.538, 2.664, 2.2], [0.0, 5.329, 2.2], [0.0, 0.0, 2.2], [1.538, 2.664, 2.2], [0.0, 1.776, 2.831], [-4.615, 4.441, 2.831], [-3.077, 7.105, 2.831], [1.538, 4.441, 2.831], [-1.538, 4.441, 2.831], [-0.0, 1.779, 4.715], [-4.611, 4.438, 4.715], [-3.072, 7.106, 4.718], [1.537, 4.438, 4.719], [-1.54, 4.439, 4.718], [1.54, 0.887, 5.33], [-3.076, 3.545, 5.351], [-1.531, 6.214, 5.344], [3.08, 3.557, 5.344], [-0.004, 3.555, 5.351], [1.538, 0.884, 7.206], [3.082, 3.559, 7.231], [-1.528, 6.212, 7.23], [-3.074, 3.541, 7.243], [-0.006, 3.556, 7.243], [-3.076, 5.326, 7.82], [1.539, 2.661, 7.82], [0.003, -0.003, 7.84], [0.006, 5.325, 7.9], [-1.536, 2.666, 7.901], [-3.077, 5.33, 9.688], [1.545, 2.656, 9.687], [4.617, 2.66, 9.729], [0.009, 5.328, 9.825], [-1.53, 2.666, 9.826], [-4.615, 6.212, 10.312], [-1.562, 6.218, 10.363], [3.072, 3.524, 10.36], [-3.074, 3.598, 10.428], [0.048, 3.524, 10.431], [-4.421, 6.314, 12.183], [-1.921, 6.218, 12.228], [2.904, 3.219, 12.224], [0.454, 3.326, 12.291], [-3.056, 4.032, 12.291], [-4.995, 4.513, 13.649], [-0.12, 1.411, 13.641], [1.02, 5.037, 13.816], [-1.27, 3.686, 13.818], [-4.368, 6.323, 15.316], [-2.289, 7.566, 15.317], [-0.917, 5.503, 15.46], [-1.844, 1.794, 15.467], [0.59, 3.15, 15.49], [-3.113, 4.192, 15.503], [-1.826, 1.919, 17.871], [-4.494, 6.307, 17.773], [-0.768, 5.449, 17.866], [-2.111, 7.644, 17.901], [-3.136, 4.112, 17.957], [0.455, 3.247, 17.946], [-0.053, 1.431, 19.68], [-2.628, 5.9, 19.647], [0.985, 5.002, 19.685], [2.26, 2.768, 19.663], [-4.94, 4.561, 19.706], [-1.331, 3.68, 19.686], [-1.846, 1.905, 21.399], [-4.411, 6.335, 21.44], [-0.821, 5.429, 21.405], [-2.12, 7.656, 21.54], [-3.124, 4.127, 21.492], [0.472, 3.222, 21.488], [-1.81, 1.82, 23.82], [-4.402, 6.322, 23.929], [-0.86, 5.495, 23.823], [-2.085, 7.667, 24.042], [-3.146, 4.118, 23.977], [0.478, 3.19, 23.978]]}}, {"contact_face": "(110)", "contact_strains_percent": [4.8, -0.3], "area_angstrom2": 32.8, "formula": "C32As12Cu22Si35", "electron_barrier_eV": 1.78, "hole_barrier_eV": 1.13, "interface_energy_J_per_m2": 1.58, "rough_electron_barrier_at_the_opposite_face_eV": 1.12, "k_mesh": [6, 4, 1], "largest_force_eV_per_angstrom": 0.057, "relaxation_settled": true, "thickest_mixed_layer_angstrom": 0.0, "contact_atoms": 34, "contact_atoms_over_3.6_angstrom_from_the_semiconductors": 26, "structure_from_the_learned_potential": {"lattice_angstrom": [[4.615, 2.664, 0.0], [-3.077, 5.329, 0.0], [-0.636, -3.197, 37.108]], "species": ["Cu", "Cu", "As", "As", "Cu", "Cu", "Cu", "Cu", "As", "As", "Si", "Si", "Si", "Si", "C", "C", "C", "C", "Si", "Si", "Si", "Si", "C", "C", "C", "C", "Si", "Si", "Si", "Si", "C", "C", "C", "C", "Si", "Si", "Si", "Si", "C", "C", "C", "C", "Si", "Si", "Si", "Si", "C", "C", "C", "C", "Si", "Si", "Si", "Si", "C", "C", "C", "C", "Si", "Si", "Si", "Si", "C", "C", "C", "C", "Si", "Si", "Si", "Si", "C", "C", "C", "C", "Si", "Si", "Si", "Cu", "Cu", "As", "As", "Cu", "Cu", "As", "As", "Cu", "Cu", "Cu", "Cu", "As", "As", "Cu", "Cu", "Cu", "Cu", "As", "As", "Cu", "Cu", "Cu", "Cu"], "cartesian_positions_angstrom": [[-2.127, 5.403, -15.274], [2.065, 3.476, -15.353], [0.219, 6.644, -15.333], [-0.311, 2.234, -15.355], [-0.047, 4.424, -13.978], [2.26, 5.757, -13.98], [0.044, 6.914, -12.805], [-0.15, 1.936, -12.811], [1.866, 3.735, -12.66], [-2.001, 5.096, -12.65], [0.006, 7.083, -10.428], [-0.017, 1.794, -10.429], [-1.564, 4.488, -10.365], [1.566, 4.398, -10.371], [1.549, 6.187, -9.791], [-0.021, 3.581, -9.793], [3.1, 3.526, -9.748], [1.525, 0.924, -9.746], [1.54, 6.21, -7.875], [-0.007, 3.56, -7.876], [3.087, 3.545, -7.863], [1.535, 0.904, -7.862], [3.08, 5.326, -7.254], [-0.002, 5.335, -7.255], [1.533, 2.677, -7.25], [1.545, 7.985, -7.249], [-1.536, 2.665, -5.352], [0.0, 5.331, -5.352], [0.003, -0.003, -5.35], [1.538, 2.669, -5.351], [1.54, 6.215, -4.722], [1.538, 0.89, -4.724], [3.079, 3.552, -4.724], [-0.0, 3.555, -4.722], [1.538, 6.217, -2.831], [1.538, 0.888, -2.831], [3.077, 3.553, -2.831], [0.0, 3.553, -2.831], [0.0, 7.105, -2.204], [0.0, 1.776, -2.204], [1.538, 4.441, -2.204], [-1.538, 4.441, -2.204], [0.0, 7.105, -0.317], [0.0, 1.776, -0.317], [1.538, 4.441, -0.317], [-1.538, 4.441, -0.317], [-1.538, 2.664, 0.307], [0.0, 5.329, 0.307], [0.0, 0.0, 0.307], [1.538, 2.664, 0.307], [-1.538, 2.664, 2.2], [0.0, 5.329, 2.2], [0.0, 0.0, 2.2], [1.538, 2.664, 2.2], [0.0, 7.105, 2.831], [0.0, 1.776, 2.831], [1.538, 4.441, 2.831], [-1.538, 4.441, 2.831], [0.008, 7.096, 4.72], [0.002, 1.781, 4.717], [1.532, 4.444, 4.728], [-1.54, 4.435, 4.726], [1.544, 6.214, 5.374], [1.536, 0.89, 5.323], [3.077, 3.549, 5.332], [-0.003, 3.549, 5.362], [3.082, 3.535, 7.207], [-1.508, 6.202, 7.203], [-0.006, 3.584, 7.281], [1.513, 6.191, 7.305], [-0.022, 5.337, 7.858], [0.015, 0.002, 7.843], [1.541, 2.66, 7.845], [3.078, 5.299, 7.881], [0.177, 0.421, 9.673], [3.26, 4.854, 9.689], [1.582, 2.496, 9.731], [-0.418, 5.665, 9.813], [1.376, 4.384, 11.065], [0.962, 6.925, 11.342], [-1.047, 3.838, 11.303], [-0.132, 2.907, 13.287], [3.426, 2.251, 13.565], [2.094, 4.39, 13.449], [1.194, 0.79, 13.789], [0.173, 5.155, 14.754], [2.442, 6.475, 14.748], [1.496, 2.812, 15.279], [3.83, 4.111, 15.3], [0.515, 7.176, 16.507], [-0.476, 3.543, 16.698], [-1.726, 5.805, 16.409], [1.801, 4.971, 16.753], [3.906, 3.94, 17.922], [1.602, 2.628, 17.918], [-1.751, 5.768, 19.083], [1.9, 4.766, 19.247], [0.655, 6.935, 19.139], [-0.5, 3.584, 19.237], [1.616, 2.561, 20.517], [3.943, 3.898, 20.521]]}, "structure_relaxed_in_r2scan": {"lattice_angstrom": [[4.615, 2.664, 0.0], [-3.077, 5.329, 0.0], [-0.613, -3.18, 37.118]], "species": ["Cu", "Cu", "As", "As", "Cu", "Cu", "Cu", "Cu", "As", "As", "Si", "Si", "Si", "Si", "C", "C", "C", "C", "Si", "Si", "Si", "Si", "C", "C", "C", "C", "Si", "Si", "Si", "Si", "C", "C", "C", "C", "Si", "Si", "Si", "Si", "C", "C", "C", "C", "Si", "Si", "Si", "Si", "C", "C", "C", "C", "Si", "Si", "Si", "Si", "C", "C", "C", "C", "Si", "Si", "Si", "Si", "C", "C", "C", "C", "Si", "Si", "Si", "Si", "C", "C", "C", "C", "Si", "Si", "Si", "Cu", "Cu", "As", "As", "Cu", "Cu", "As", "As", "Cu", "Cu", "Cu", "Cu", "As", "As", "Cu", "Cu", "Cu", "Cu", "As", "As", "Cu", "Cu", "Cu", "Cu"], "cartesian_positions_angstrom": [[-2.142, 5.355, -15.261], [2.042, 3.488, -15.361], [0.184, 6.639, -15.335], [-0.319, 2.206, -15.368], [-0.052, 4.409, -13.977], [2.242, 5.761, -13.977], [0.066, 6.914, -12.793], [-0.15, 1.954, -12.806], [1.854, 3.762, -12.645], [-1.991, 5.083, -12.631], [0.01, 7.08, -10.433], [-0.017, 1.796, -10.431], [-1.562, 4.491, -10.365], [1.57, 4.399, -10.371], [1.553, 6.192, -9.785], [-0.015, 3.579, -9.789], [3.105, 3.525, -9.753], [1.528, 0.928, -9.748], [1.543, 6.208, -7.878], [-0.005, 3.562, -7.879], [3.095, 3.544, -7.871], [1.538, 0.91, -7.868], [3.085, 5.326, -7.252], [-0.0, 5.338, -7.252], [1.54, 2.681, -7.248], [1.552, 7.986, -7.248], [-1.535, 2.664, -5.353], [0.002, 5.332, -5.354], [0.005, -0.002, -5.352], [1.538, 2.671, -5.352], [1.54, 6.216, -4.722], [1.54, 0.892, -4.723], [3.08, 3.552, -4.723], [-0.0, 3.556, -4.722], [1.538, 6.217, -2.831], [1.538, 0.888, -2.831], [3.077, 3.553, -2.831], [0.0, 3.553, -2.831], [0.0, 7.105, -2.204], [0.0, 1.776, -2.204], [1.538, 4.441, -2.204], [-1.538, 4.441, -2.204], [0.0, 7.105, -0.317], [0.0, 1.776, -0.317], [1.538, 4.441, -0.317], [-1.538, 4.441, -0.317], [-1.538, 2.664, 0.307], [0.0, 5.329, 0.307], [0.0, 0.0, 0.307], [1.538, 2.664, 0.307], [-1.538, 2.664, 2.2], [0.0, 5.329, 2.2], [0.0, 0.0, 2.2], [1.538, 2.664, 2.2], [0.0, 7.105, 2.831], [0.0, 1.776, 2.831], [1.538, 4.441, 2.831], [-1.538, 4.441, 2.831], [0.007, 7.096, 4.718], [0.0, 1.782, 4.716], [1.53, 4.444, 4.729], [-1.541, 4.435, 4.726], [1.545, 6.216, 5.374], [1.535, 0.891, 5.318], [3.076, 3.549, 5.327], [-0.004, 3.549, 5.364], [3.082, 3.537, 7.194], [-1.507, 6.203, 7.192], [-0.005, 3.587, 7.278], [1.512, 6.198, 7.299], [-0.024, 5.341, 7.858], [0.018, 0.009, 7.835], [1.547, 2.66, 7.836], [3.074, 5.297, 7.882], [0.173, 0.43, 9.66], [3.214, 4.839, 9.681], [1.643, 2.495, 9.71], [-0.409, 5.692, 9.845], [1.372, 4.351, 11.059], [0.972, 6.945, 11.351], [-1.005, 3.801, 11.292], [-0.166, 2.864, 13.307], [3.468, 2.258, 13.599], [2.1, 4.381, 13.451], [1.198, 0.776, 13.825], [0.18, 5.147, 14.732], [2.439, 6.465, 14.786], [1.492, 2.828, 15.282], [3.816, 4.123, 15.332], [0.547, 7.185, 16.542], [-0.494, 3.579, 16.702], [-1.73, 5.848, 16.406], [1.781, 4.963, 16.758], [3.91, 3.947, 17.936], [1.608, 2.63, 17.921], [-1.737, 5.769, 19.093], [1.902, 4.775, 19.25], [0.664, 6.956, 19.165], [-0.51, 3.577, 19.262], [1.623, 2.579, 20.517], [3.952, 3.898, 20.533]]}}], "notes_on_the_results": {"notes": ["the chemical potentials given are in the middle of the range that the two crystals allow; the search could add or remove atoms at those, as if from a reservoir, and the interface energy includes what that gained; had the two crystals been their only source, with pure elements left over, the same cells would give about 1.8 J/m², or less if those elements reacted in turn"]}, "run_times": ["structure search with the learned potential PET-MAD, 2 runs (101 to 140 atoms): 606 to 1,070 s each on 16 vCPUs (AMD EPYC).", "r²SCAN relaxation in our DFT code, 2 runs (101 to 140 atoms): 115 to 230 s each on 16 vCPUs (AMD EPYC).", "r²SCAN single point in our DFT code (140 atoms): 553 s on 16 vCPUs (AMD EPYC).", "r²SCAN single point in our DFT code (101 atoms): 102 s on 16 vCPUs (AMD EPYC)."]}